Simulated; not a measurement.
{"formula": "NaGe6As6", "space_group": "C2/m", "property": "electric field gradients and quadrupole couplings", "method": {"name": "r²SCAN", "program": "dft", "known_error": "In our tests on 74 crystals, 83 quadrupole couplings of various elements lay typically 10% from the measured ones, and within 25% four times in five, though small ones can be far off."}, "notes": ["The gradients are for atoms at rest. Vzz is the tensor's principal value of largest size. A coupling is the size of eQVzz/h, for the isotope's tabulated quadrupole moment Q (Stone, IAEA, INDC(NDS)-0833, 2021). A site's number counts its element's sites in the structure's order."], "caution": "Some of these results are doubtful; see the notes after them.", "values": {"sites": {"Na": {"Vzz_1e21_V_per_m2": -0.2, "asymmetry": 0.86, "isotope": "23Na", "quadrupole_coupling_size_MHz": 0.508, "highest_NQR_line_MHz": 0.284}, "Ge1": {"Vzz_1e21_V_per_m2": -4.56, "asymmetry": 0.42, "isotope": "73Ge", "quadrupole_coupling_size_MHz": 21.6, "highest_NQR_line_MHz": 3.55}, "Ge2": {"Vzz_1e21_V_per_m2": -2.81, "asymmetry": 0.31, "isotope": "73Ge", "quadrupole_coupling_size_MHz": 13.3, "highest_NQR_line_MHz": 2.2}, "Ge3": {"Vzz_1e21_V_per_m2": 3.39, "asymmetry": 0.6, "isotope": "73Ge", "quadrupole_coupling_size_MHz": 16.1, "highest_NQR_line_MHz": 2.6}, "As1": {"Vzz_1e21_V_per_m2": -9.14, "asymmetry": 0.57, "Vzz_axis": "at 53° to its shortest bond (to Ge)", "isotope": "75As", "quadrupole_coupling_size_MHz": 68.7, "highest_NQR_line_MHz": 36.2}, "As2": {"Vzz_1e21_V_per_m2": -6.92, "asymmetry": 0.09, "Vzz_axis": "at 53° to its shortest bond (to Ge)", "isotope": "75As", "quadrupole_coupling_size_MHz": 52.0, "highest_NQR_line_MHz": 26.0}, "As3": {"Vzz_1e21_V_per_m2": -10.2, "asymmetry": 0.22, "Vzz_axis": "at 46° to its shortest bond (to Ge)", "isotope": "75As", "quadrupole_coupling_size_MHz": 76.9, "highest_NQR_line_MHz": 38.8}}}, "structure": {"cell": {"a": 22.152, "b": 3.817, "c": 7.437, "beta": 93.8}, "sites": [["Na", "2a", 0, 0, 0], ["Ge", "4i", 0.0536, 0, 0.4694], ["Ge", "4i", 0.3194, 0, 0.3315], ["Ge", "4i", 0.3184, 0, 0.6694], ["As", "4i", 0.1173, 0, 0.7567], ["As", "4i", 0.2201, 0, 0.1587], ["As", "4i", 0.4287, 0, 0.7324]], "relaxed_in": "r²SCAN", "starting_structure": "a calculated one from the Materials Project"}, "ground_state": {"method": "r²SCAN", "program": "dft", "energy_above_hull_meV_per_atom": 40, "magnetic_order": "none"}, "notes_on_the_results": {"notes": ["By Löwdin's projections, As1's p orbital along the axis of Vzz holds 1.33 electrons, and the two across it 1.08 each on average; As2's p orbital along the axis of Vzz holds 1.24 electrons, and the two across it 1.05 each on average; As3's p orbital along the axis of Vzz holds 1.38 electrons, and the two across it 1.11 each on average. These counts move charge from anions to cations, so they compare only between sites with like neighbours, and to about 0.03 electron. In our tests such counts followed large changes of a gradient, but not always those of about 10%.", "At Na, Ge1, Ge2 and Ge3, a coarser mesh of k-points may change the gradient by up to a quarter, or by 0.04 × 10²¹ V/m² where it is small.", "Where the asymmetry is near 1, Vzz's sign and axis say little.", "The remaining notes are on the crystal's structure and ground state.", "The ground state's Fermi level lies about 0.5 eV above a gap of about 1.0 eV, with 1 electron between them for every 13 atoms."]}, "run_times": {"this_property": ["r²SCAN single point with electric field gradients, 2 runs (13 atoms): 16 s (320 k-points) and 38 s (756 k-points) on 16 vCPUs (AMD EPYC).", "r²SCAN single point (13 atoms, 320 k-points): 18 s on 16 vCPUs (AMD EPYC).", "Together these used 19 vCPU-minutes."]}}